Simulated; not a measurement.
{"formula": "NaLiPdF6", "space_group": "P4_2nm", "property": "effective masses", "method": {"name": "r²SCAN without spin–orbit coupling or phonons, as the bare bands' conductivity masses, averaged over each edge's carriers at 300 K", "program": "The DFT code and BoltzTraP2 26.3.1"}, "notes": ["A carrier's mass is the harmonic mean over directions.", "The distance to the next band is the least at one k-point, among the states within 0.1 eV of the edge.", "Values are capped at 50 mₑ. A heavier mass is only rough, and the interpolation's noise can make it far too light.", "The remaining notes are on the crystal's structure and ground state.", "In our tests on compounds of Rh, Ir, Pd, Pt or Au with oxygen or a halogen, the gap in r²SCAN was typically 30 to 50% narrower than HSE06's, which may itself be too wide."], "caution": "Some of these results are doubtful; see the notes after them.", "values": {"electron_mass_mₑ": 4.1, "electron_masses_by_direction_mₑ": {"in the ab plane": 2.7, "along c": "over 50"}, "electron_density_of_states_mass_mₑ": 12, "effective_density_of_conduction_states_at_300_K_per_cm3": 1e+21, "conduction_bottom_at": "M", "distance_to_the_next_conduction_band_eV": 0.0, "hole_mass_mₑ": 7.8, "hole_masses_by_direction_mₑ": {"in the ab plane": 5.3, "along c": "over 50"}, "hole_density_of_states_mass_mₑ": 11, "effective_density_of_valence_states_at_300_K_per_cm3": 9.4e+20, "valence_top_at": "A", "distance_to_the_next_valence_band_eV": 0.0}, "structure": {"cell": {"a": 4.821, "c": 9.47}, "sites": [["Na", "2a", 0, 0, 0], ["Li", "2a", 0, 0, 0.3292], ["Pd", "2a", 0, 0, 0.6647], ["F", "4c", 0.1806, 0.1806, 0.5095], ["F", "4c", 0.196, 0.196, 0.8108], ["F", "4c", 0.2188, 0.2188, 0.1716]], "relaxed_in": "r²SCAN", "starting_structure": "a calculated one from the Alexandria database"}, "ground_state": {"method": "r²SCAN", "program": "dft", "energy_above_hull_meV_per_atom": 23, "magnetic_order": "none"}, "notes_on_the_results": {"notes": ["The conduction band comes within 0.02 eV of its bottom at A too.", "Electrons, whose edge lies at M: 2.74 mₑ in the ab plane and over 590 along c, with a harmonic mean of 4.10. Their band comes within 0.02 eV of that edge at A, where the gap counts as direct. Their density-of-states mass, with all bands and valleys, is 12.0 mₑ. Two bands meet at the edge, to within 5 meV.", "Holes, whose edge lies at A: 5.26 mₑ in the ab plane and 470 along c, with a harmonic mean of 7.84. Their density-of-states mass, with all bands and valleys, is 11.2 mₑ. At the edge's own wavevector, the next band lies 0.01 eV lower. Among the states within 0.1 eV of the edge, that vertical distance falls to zero.", "The gap of these bands, 2.55 eV, is well under HSE06's with spin–orbit coupling, 4.32, so their edges may be other states than the real ones, or have other shapes."], "on_the_method": {"known_error": "We have no test on bands as narrow as its electrons' and holes', whose masses depend strongly on the functional, and whose real carriers often hop as small polarons."}}, "run_times": {"this_property": ["r²SCAN single point with band energies, 3 runs (18 atoms, 75 k-points): from 10 s (bands at 1 k-point) to 30 s (bands at 32 k-points) on 4 vCPUs (Intel Xeon), summing to 54 s.", "r²SCAN single point with band energies, 4 runs (18 atoms, 75 k-points): from 11 s (bands at 161 k-points) to 45 s (bands at 215 k-points) on 16 vCPUs, summing to 1.8 min.", "BoltzTraP2, band interpolation and Boltzmann transport (18 atoms, 10 bands, 411 irreducible k-points): 12 s on 4 vCPUs (Intel Xeon).", "Together these used 33 vCPU-minutes."]}}